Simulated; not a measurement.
{"formula": "Ga3Al2P3S3", "space_group": "Pmm2", "property": "point defect", "of": {"defect": "P on S's site", "site": ["S", "2h", 0.5, 0.3362, 0.7348]}, "method": {"name": "HSE06 supercell at one k-point, with the atoms held where r²SCAN left them after a search in PBEsol, and corrected for its size", "program": "VASP 6.6.1, with our DFT code for the band gap and the permittivities, and pydefect 0.10.1 for the correction", "known_error": "This sort of defect wasn't checked systematically, but donors' levels deeper than 0.1 eV were 0.3 eV from measured ones on average, and anion vacancies' 0.5 eV; it binds localised holes less deeply than our study in r²SCAN, by up to 2 eV in the widest gaps."}, "notes": ["Charges from +1 to −1 were calculated, in a supercell of 66 atoms whose images lie 10.8 Å apart. There, at one mean-value k-point, away from Γ, VASP relaxed twelve defect structures with PBEsol, and then, with r²SCAN, the best at each charge that the defect held. A relaxation stops, often at its first step in the second functional, once it is predicted to gain under 4 meV more in the first or 8 meV in the second, and that gain is counted. One that runs out of steps may have up to 50 meV left. The size correction (after Kumagai and Oba) uses a static permittivity of 8.6 to 10.1 by axis. Of two sites it is on the one that is lowest at a charge of −1, by 1.15 eV in PBEsol. Its other charges were started only there, and on another site its levels may differ.", "The remaining notes are on the crystal's structure and ground state.", "The gap in r²SCAN is typically 20 to 30% too narrow, by our tests."], "caution": "Some of these results are doubtful; see the notes after them.", "structure": {"cell": {"a": 3.784, "b": 11.364, "c": 5.423}, "sites": [["Ga", "1a", 0, 0, 0], ["Ga", "2h", 0.5, 0.1678, 0.492], ["Al", "2g", 0, 0.344, 0.9824], ["P", "1c", 0.5, 0, 0.7445], ["P", "2g", 0, 0.1737, 0.2393], ["S", "1b", 0, 0.5, 0.2175], ["S", "2h", 0.5, 0.3362, 0.7348]], "relaxed_in": "r²SCAN", "starting_structure": "a calculated one, made by putting other elements into a structure from the Materials Project or the Crystallography Open Database and relaxing it with the learned potential PET-OMat"}, "values": {}, "ground_state": {"method": "r²SCAN", "program": "our DFT code", "energy_above_hull_meV_per_atom": 37, "magnetic_order": "none"}, "notes_on_the_results": {"notes": ["VASP then ran HSE06 on four of the defect's structures and on the perfect cell, with the atoms held. Those are the states that were stable in r²SCAN or might become so, and the hybrid hasn't tested any other charge. The valence-band top is the perfect cell's highest level, moved by r²SCAN's step from its k-point to the true top, and the gap of 2.7 eV is HSE06's by our DFT code.", "Its levels in HSE06 aren't settled, since not every run finished soundly.", "Counting from the valence-band top, the study from r²SCAN's energies, in the same gap, has (0/−1) at 0.96 eV. That study's energy at a charge of 0 isn't plain r²SCAN's, whose self-interaction tends to spread a carrier. The trapped hole's energy is taken from its orbital, as calculated in the same structure without that carrier.", "These further numbers aren't settled. By HSE06's own states, at 0 and −1, (0/−1) lies 0.96 eV above the valence-band top."]}, "run_times": {"this_property": ["Our DFT code, r²SCAN single point (11 atoms, 40 k-points): 10 s on 4 vCPUs (Intel Xeon).", "Our DFT code, HSE06 single point with band energies (11 atoms, 36 k-points, bands at 4 k-points): 73 s on 16 vCPUs (Intel Xeon).", "Our DFT code, r²SCAN single point with band energies (11 atoms, 96 k-points, bands at 4 k-points): 18 s on 4 vCPUs (Intel Xeon).", "Our DFT code, r²SCAN DFPT Γ-point phonons, permittivity and Born charges with their ground state (11 atoms, 64 k-points, further k-points of its own for the field's response): 59 s on 16 vCPUs (Intel Xeon).", "pydefect, finite-size charge corrections, 21 runs: 2 to 4 s each on 4 vCPUs (AMD EPYC), summing to 56 s.", "Its runs, timed or not, include those on the perfect crystal, and the semilocal search for the defect's structures."]}}